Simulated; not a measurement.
{"step": "Ir(cod)* + O* → Ir* + cyclo[CH(O)CH2CH2CHCHCH2CH2CH]*", "abbreviations": {"cod": "1,5-cyclooctadiene, C8H12"}, "face": "Ir(111)", "about": "Part of a network of reactions for the thermal atomic layer deposition of Ir on itself. The slab was cut from the crystal at rev-vdW-DF2's lattice (a = 3.859 Å), and is 11.1 Å thick, with its lowest 67% of atoms held. In rev-vdW-DF2's tests of this slab with Cl, CO and an adatom, a finer k-mesh than the energies' moved an energy of adsorption by up to 0.02 eV (1.0%), a wider cell (where the site was the same) by 0.05 eV (2.3%), and more held layers by 0.06 eV (2.9%), where the percentages are of those energies' mean size.", "method": "Plane-wave PAW DFT in our DFT code. rev-vdW-DF2 made the structures and vibrations, from starts that learned potentials proposed, and r²SCAN+rVV10, optB88-vdW and RPBE are single points on those structures. optB88-vdW is close kin to rev-vdW-DF2, so their agreement shows little, and RPBE has no dispersion, so it binds large fragments too weakly. A star marks what is adsorbed. Each fragment is alone in its cell on a clean face, where a film that grows is crowded and rough. Energies are electronic, with no zero-point energy unless they say so. The slab is Ir150, with its lowest 100 atoms held, in a cell of 1.61 nm² by 30 Å, with a dipole correction. Its k-mesh is 2×2 shifted for structures and 3×3 shifted for energies, which are extrapolated from a Gaussian smearing of 0.2 eV. Each energy had a search for lower electronic states. rev-vdW-DF2's also tested for a magnet, and the other methods have spin only where it found one. Wavenumbers are with the slab held still, so by the reduced mass the stretch of a bond to one of its atoms is too low, by up to about half where that atom is much the lighter. Reactants and products are each at their lowest found, and apart, from runs that aren't among those timed here. Atoms count as bonded within 1.22 times the sum of their covalent radii plus 0.1 Å, and hollows of different stacking aren't told apart.", "search": "The learned potential PET-MAD began 32 scans, and refined the lowest, which it also tried at 24 other places. Another learned potential climbed from 32 copies of the lowest tops. DFT tried 1 of the lowest paths, and a lower one may exist. Moves between sites and conformers are taken to be faster than the step. One calculator jumped between all these structures, which is the likely cause of any warning on its trajectory's energy.", "known_errors": ["Against 15 barriers of small molecules on Ru, Rh, Ir and NiAl, derived from measurements (three are those of functionals that match molecular beams, one of them RPBE), the mean absolute error was 0.41 eV (46% of the mean size) in rev-vdW-DF2, 0.50 (55%) in r²SCAN+rVV10, 0.35 (39%) in optB88-vdW and 0.16 (18%) in RPBE. On average rev-vdW-DF2 put the 7 from the gas 0.56 eV (77%) too low, the 5 splittings on the surface 0.29 eV (31%) too low and the 3 recombinations 0.28 eV (22%) too high. In rev-vdW-DF2, 29 differences between them of over 0.2 eV (0.87 on average) were 58% off, and 86% had the right sign. So rev-vdW-DF2 missed our pass mark (0.2 eV and 25%, with differences under 50% off and 85% right in sign). RPBE met it. Trends between faces are barely tested. No measured case had a halogen, a precursor or a large ligand, or was on Mo or a silicide.", "In all 26 whole reactions that were checked against tabulated enthalpies (of metal halides, carbonyls and RuO₄), all four methods put the way from the gaseous precursor to the film too far uphill, by a mean 1.6 to 1.9 eV a molecule (47% to 57% of the mean size). Their spread doesn't show this error, and how it's shared among the steps is unknown.", "A random 162 steps were searched again on PET-MAD alone, about three times as hard and from another seed. In rev-vdW-DF2 its top was over 0.1 eV lower (about 14% of a typical barrier) in 24, and that much higher in 11. Only 10 of the lower ones were converged saddles that lead to the products, and those were at most 0.5 eV lower.", "As a test of the program alone, VASP made r²SCAN+rVV10 single points on the same structures for 1099 steps of smaller fragments without spin. Its barriers differed from our DFT code's by a mean 0.004 eV (0.6% of their mean size), and by at most 0.03."], "outcome": "On the lowest proposed path DFT couldn't converge this step's saddle, so the barrier is only an estimate, which may be too high or too low. The top is no stationary point: DFT relaxed it with its reacting coordinates held where PET-MAD's path was highest, and with springs on any other bond within the adsorbate that was about to part. ", "reaction_energy_eV": {"rev-vdW-DF2": 1.62, "r²SCAN+rVV10": 1.58, "optB88-vdW": 1.71, "RPBE": 2.51, "range": "0.93 eV, 50% of their mean size (0.13 eV without RPBE)", "signs": "agree"}, "in_rev-vdW-DF2": {"apart": {"Ir(cod)*": "Ir to 3 Ir", "O*": "O to 3 Ir", "Ir*": "Ir to 3 Ir", "cyclo[CH(O)CH2CH2CHCHCH2CH2CH]*": "O to 1 Ir; C to 1 Ir (×3)"}, "at_the_top": {"bonds_to_the_slab_Å": {"Ir1–Ir(s)": [2.44, 2.47, 2.48], "C2–Ir(s)": [2.21], "C4–Ir(s)": [2.17], "C12–Ir(s)": [2.26], "O22–Ir(s)": [2.05, 2.09, 2.17]}, "own_bonds_Å": {"C2–C4": 1.43, "C4–C6": 1.5, "C6–C9": 1.52, "C9–C12": 1.55, "C12–C14": 1.45, "C14–C16": 1.49, "C2–C19": 1.52, "C16–C19": 1.53}, "bader_charge_e": -0.71, "bader_charges_e": {"Ir1": -0.12, "C2": -0.07, "C4": -0.09, "C6": 0.04, "C9": 0.05, "C12": -0.1, "C14": 0.07, "C16": 0.03, "C19": 0.06, "O22": -0.81}, "work_function_eV": {"clean": 5.75, "with_it": 4.43}, "d_band_centre_of_the_bonded_atoms_when_clean_eV": -2.13, "largest_move_of_a_slab_atom_Å": 0.34, "wavenumbers_cm-1": "314i 82 90 92 98 121 156 159 171 202 218 255 306 312 346 390 404 442 449 538 599 656 698 748 786 809 840 870 892 943 964 983 1013 1032 1061 1133 1159 1167 1182 1207 1233 1264 1283 1294 1312 1327 1342 1348 1370 1376 1387 1410 1424 1436 2597 2729 2795 2856 2881 2890 2915 2931 2942 2943 2969 3046"}}, "notes": ["Whatever has over nine atoms other than H is in a wider cell than the rest. Each energy is taken against its own cell's clean slab."], "run_times": ["a search for a fragment's poses with the learned potential PET-MAD (171 atoms): 1,359 s on 16 vCPUs (AMD EPYC).", "a search for a step's saddles with the learned potential PET-MAD (172 atoms): 6,575 s on 16 vCPUs (AMD EPYC).", "rev-vdW-DF2 search for a saddle and its ends in our DFT code, with the learned potential PET-MAD choosing the steps (172 atoms): 21,535 s on 16 vCPUs (AMD EPYC).", "rev-vdW-DF2 relaxation of a slab in our DFT code (150 atoms): 177 s on 16 vCPUs (AMD EPYC).", "a run of our DFT code that needed more memory, 2 runs (150 to 172 atoms): 260 to 359 s each on 16 vCPUs (AMD EPYC).", "rev-vdW-DF2 single point on a slab in our DFT code, with a search for lower electronic states, 2 runs (150 to 172 atoms): 933 to 962 s each on 32 vCPUs (AMD EPYC).", "r²SCAN+rVV10 single point on a slab in our DFT code, with a search for lower electronic states, 2 runs (150 to 172 atoms): 475 to 863 s each on 16 vCPUs (AMD EPYC).", "optB88-vdW single point on a slab in our DFT code, with a search for lower electronic states, 2 runs (150 to 172 atoms): 189 to 384 s each on 16 vCPUs (AMD EPYC).", "RPBE single point on a slab in our DFT code, with a search for lower electronic states, 2 runs (150 to 172 atoms): 123 to 205 s each on 16 vCPUs (AMD EPYC).", "rev-vdW-DF2 single point on a slab in our DFT code, with a search for lower electronic states (150 atoms): 111 s on 16 vCPUs (AMD EPYC).", "searches for saddles and their ends with a learned potential, and not DFT (172 atoms): 26 s on one shared H100.", "rev-vdW-DF2 force constants of an adsorbate by finite differences in our DFT code, 4 runs (172 atoms): 1,870 to 3,127 s each on 16 vCPUs (AMD EPYC)."]}